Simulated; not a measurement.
{"formula": "NdAuSb2", "space_group": "P4/nmm", "property": "Mössbauer parameters", "of": {"nucleus": "197Au"}, "method": {"name": "r²SCAN+rVV10", "program": "our DFT code", "known_error": "Those of linear gold(I) were 11 to 38% too small, and those of square-planar gold(III) up to 1.9 mm/s off, most of all where the measured one is near zero."}, "notes": ["Spin–orbit coupling is left out, which can move the gradients at and beside Au and Sb. In our tests it moved some heavy elements' by next to nothing, and Bi's in Bi₂Se₃ by over half.", "The remaining notes are on the crystal's structure and ground state.", "Nd is calculated as trivalent, with its 4f electrons held in the core, so their moment and levels are left out. Its PAW file is pslibrary's, regenerated with an added f projector that was set by agreement with VASP.", "The ground state's values with spin–orbit coupling are our DFT code's without it, plus the changes that VASP finds in r²SCAN, since our DFT code can't add it with our PAW files that hold 4f electrons in the core."], "structure": {"origin_choice": 2, "cell": {"a": 4.388, "c": 10.415}, "sites": [["Nd", "2c", 0.25, 0.25, 0.2566], ["Au", "2a", 0.75, 0.25, 0], ["Sb", "2b", 0.75, 0.25, 0.5], ["Sb", "2c", 0.25, 0.25, 0.8262]], "relaxed_in": "r²SCAN+rVV10", "starting_structure": "a calculated one from the Materials Project"}, "values": {"sites": {"Au": {"isomer_shift_mm_per_s": null, "quadrupole_splitting_mm_per_s": -0.21, "Vzz_1e21_V_per_m2": -2.02, "asymmetry": 0, "Vzz_axis": "along c"}}}, "ground_state": {"method": "r²SCAN+rVV10", "program": "our DFT code", "energy_above_hull_meV_per_atom": 34, "magnetic_order_without_4f_moments": "none"}, "notes_on_the_results": {"notes": ["The parameters are for atoms at rest. Velocities are for the γ ray of 77.3 keV. The splitting has the sign of eQVzz, for the ground level's tabulated quadrupole moment Q of +547 mb (Stone, IAEA, INDC(NDS)-0833, 2021).", "At Au the isomer shift comes out as +0.34 mm/s.", "By Löwdin's projections in our DFT code, Au's d orbitals hold 9.70 electrons, and dxy + dx²−y² − (dxz + dyz)/2 − dz² is +0.04, with z along the axis of Vzz. These counts move charge from anions to cations, so they compare only between sites with like neighbours, and to about 0.03 electron. A positive imbalance makes Vzz more positive, but uneven p orbitals, which aren't counted, often outweigh it.", "The isomer shift is against a source in Pt, from the density at the nucleus by a straight line that is fitted to the measured shifts of 12 sites. It misses those by nearly a fifth of their range, so the shift isn't given as a value. Any hyperfine field from the 4f moments of Nd is left out."]}, "run_times": {"this_property": ["Our DFT code, r²SCAN+rVV10 single point with electric field gradients (8 atoms, 1,960 k-points): 1.8 min on 4 vCPUs (Intel Xeon).", "Our DFT code, r²SCAN+rVV10 single point with electric field gradients on a coarser k-mesh as a check (8 atoms, 968 k-points): 45 s on 4 vCPUs (Intel Xeon).", "Our DFT code, r²SCAN+rVV10 single point (8 atoms, 432 k-points): 31 s on 4 vCPUs (AMD EPYC).", "Together these used 12 vCPU-minutes."]}}